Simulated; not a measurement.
{"formula": "Ta2GeC", "space_group": "P6_3/mmc", "property": "orbital make-up of the electronic states", "method": {"name": "r²SCAN, with Löwdin's projections of the states", "program": "our DFT code", "known_error": "In our tests on 61 crystals, our DFT code and VASP agreed within 0.05 eV on a centre and 1 point on a share nine times in ten, but another choice of orbitals often changes a share by 10 to 60% of itself, and typically moves a centre by 0.1 eV, or by 0.3 for an early metal's d and 0.7 for a metal's p."}, "notes": ["Our DFT code projects the states on free atoms' orbitals, made orthogonal by Löwdin's method, and our own script averages over energy, so counts and shares are approximate.", "A shell's centre is the mean energy of the middle 80% of its filled states, over all its element's atoms, and its marks are the means around their 10% and 90% points. Its count includes its share of the bonds, so a formally empty shell has one too.", "Energies are from the Fermi level, and states are counted down to −17 eV. A shell may have gaps between its marks, so its centre is a mean and needn't be a level. Weight in a distant band can pull a mark far out, and the centre too.", "Densities of states are of both spins, and are converged to about 5%, except beside narrow peaks and in dips. Those at the Fermi level are averaged over about 0.1 eV, so beside a steep edge they take in its tail.", "The rest of the states lies in shells that aren't named, such as most elements' outer s, or in no orbital, as between the atoms. Most metals' empty p shells aren't projected on, so their neighbours' counts and shares take in part of that weight.", "These states are calculated without spin–orbit coupling, which would split Ta 5d."], "values": {"filled_shells": {"Ta 5d": {"electrons_per_atom": 3.9, "centre_eV": -3.76, "lower_mark_eV": null, "upper_mark_eV": -0.8}, "Ge 4s": {"electrons_per_atom": 1.4, "centre_eV": -9.33, "lower_mark_eV": -11.0, "upper_mark_eV": -5.4}, "Ge 4p": {"electrons_per_atom": 2.9, "centre_eV": -3.55, "lower_mark_eV": -7.3, "upper_mark_eV": -1.0}, "C 2p": {"electrons_per_atom": 3.3, "centre_eV": -5.21, "lower_mark_eV": -6.9, "upper_mark_eV": -3.4}}, "states_at_the_fermi_level_per_eV_per_atom": 0.29, "mean_states_per_eV_per_atom_in_ranges_from_the_fermi_level": {"−1.5 to 0 eV": 0.38, "−0.3 to 0 eV": 0.26, "0 to 0.3 eV": 0.3, "0 to 1.5 eV": 0.37}, "shares_at_the_fermi_level_percent": {"Ta 5d": 67, "Ge 4p": 21, "C 2p": 7, "Ge 4s": 2, "the rest": 3}, "states_at_the_fermi_level_per_eV_per_atom_of_its_element": {"Ta 5d": 0.38, "Ge 4s": 0.023, "Ge 4p": 0.24, "C 2p": 0.083}}, "structure": {"cell": {"a": 3.257, "c": 12.316}, "sites": [["Ta", "4f", "1/3", "2/3", 0.5937], ["Ge", "2c", "1/3", "2/3", 0.25], ["C", "2a", 0, 0, 0]], "relaxed_in": "r²SCAN", "starting_structure": "a calculated one, made by putting other elements into a structure from the Materials Project or the Crystallography Open Database and relaxing it with the learned potential PET-OMat"}, "ground_state": {"method": "r²SCAN", "program": "our DFT code", "energy_above_hull_meV_per_atom": 1, "magnetic_order": "none"}, "notes_on_the_results": {"notes": ["Part of Ta 5d lies far down, among the s bands, which pull its lower mark down to −9.1 eV, so that isn't given as a value.", "Within 1.5 eV of the Fermi level the density of states, per eV and atom and averaged over about 0.1 eV, is highest (0.58) at −0.75 eV. It stays above half of that from −1.33 to −0.33 eV. Within 1.5 eV of the Fermi level it is lowest (0.25) at −0.20 eV."]}, "run_times": {"this_property": ["Our DFT code, r²SCAN single point with density of states (8 atoms, 507 k-points, 3,174-point k-mesh for the density of states): 32 s on 4 vCPUs (AMD EPYC)."]}}